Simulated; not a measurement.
{"formula": "BaCo3V2O8(OH)2", "space_group": "R-3m", "property": "phonon spectrum", "method": {"name": "harmonic phonons by finite displacements in r²SCAN+U", "program": "Our DFT code for the forces and phonopy 4.13 for the interpolation, with our own scripts for the force constants and sums", "known_error": "In our tests of r²SCAN, 11 of 136 crystals with a measured structure had an imaginary mode, and in 7 crystals whose lowest mode was at 20i to 73i cm⁻¹, VASP's lay within 9 cm⁻¹ of it."}, "notes": ["Its magnetic state has less symmetry than its space group, as has any distortion that comes with it, which can split modes, and where it makes two kinds of one named point, the softer is listed.", "The LO–TO splitting is from Born charges and ε∞ found by perturbation theory in our DFT code with PBEsol+U, on the crystal as relaxed in PBEsol+U, with a U of 3.32 eV on Co and 2.4 eV on V, so the longitudinal modes and the highest frequency are less sure than the rest.", "The optical frequencies at Γ are without the shift of the longitudinal modes.", "The zone's boundary is listed only where a wave doubles the cell.", "A negative frequency is an imaginary one.", "Wavevectors q are in the reciprocal axes of the conventional cell.", "The remaining notes are on the crystal's structure and ground state.", "In our tests on oxides, the gap in r²SCAN with a U missed measured ones by 0.5 eV on average, and was about as often too wide as too narrow.", "r²SCAN+U can choose the wrong magnetic order, or give one to a crystal that really has none."], "caution": "Some of these results are doubtful; see the notes after them.", "structure": {"cell": {"a": 5.911, "c": 21.1}, "sites": [["Ba", "3a", 0, 0, 0], ["Co", "9d", 0.5, 0, 0.5], ["V", "6c", 0, 0, 0.4134], ["O", "6c", 0, 0, 0.2126], ["O", "6c", 0, 0, 0.3345], ["O", "18h", 0.162, 0.838, 0.5612], ["H", "6c", 0, 0, 0.2596]], "relaxed_in": "r²SCAN+U (U = 2.3 eV on Co and 1 eV on V)", "starting_structure": "a measured one from the Crystallography Open Database"}, "values": {"has_imaginary_modes": null, "highest_frequency_cm-1": 3224, "optical_frequencies_at_gamma_cm-1": [-8, -6, 103, 115, 118, 119, 126, 127, 162, 163, 172, 173, 182, 193, 196, 214, 215, 230, 236, 271, 278, 328, 329, 362, 365, 365, 370, 370, 381, 381, 403, 472, 473, 487, 506, 508, 583, 725, 725, 729, 729, 780, 803, 904, 910, 1010, 1012, 1035, 1036, 3127, 3129], "highest_longitudinal_frequency_at_gamma_cm-1": 3224, "frequencies_at_zone_boundary_cm-1": {"q = (1/2, 0, 1/2)": [14, 36, 73, 82, 93, 96, 108, 118, 145, 148, 152, 162, 165, 180, 189, 196, 197, 202, 202, 214, 234, 237, 281, 283, 332, 338, 340, 350, 365, 367, 379, 385, 396, 400, 456, 474, 477, 506, 537, 563, 713, 739, 760, 774, 791, 826, 905, 908, 1022, 1025, 1029, 1036, 3129, 3134], "q = (0, 0, 3/2)": [15, 16, 49, 49, 92, 92, 103, 105, 131, 140, 141, 160, 161, 162, 163, 199, 201, 209, 218, 219, 226, 236, 272, 277, 328, 329, 354, 355, 371, 371, 378, 388, 388, 404, 471, 472, 482, 506, 508, 586, 722, 723, 732, 732, 806, 809, 910, 976, 1010, 1012, 1035, 1036, 3140, 3200], "q = (0, 1/2, 1)": [27, 54, 77, 85, 87, 100, 111, 117, 141, 152, 161, 166, 169, 178, 184, 189, 190, 199, 218, 221, 226, 243, 281, 282, 327, 338, 339, 362, 369, 373, 374, 375, 381, 405, 456, 466, 473, 506, 536, 560, 714, 739, 772, 774, 793, 818, 906, 918, 1022, 1023, 1028, 1038, 3136, 3140]}, "dispersion_cm-1": {"(ζ, 0, 0)": {"ζ = 0": [-7, 0, 0, 0, 44, 103, 115, 118, 119, 126, 127, 162, 163, 172, 173, 182, 193, 200, 215, 230, 236, 255, 271, 278, 328, 329, 362, 365, 365, 370, 373, 381, 383, 403, 472, 473, 487, 506, 520, 583, 725, 726, 729, 780, 803, 819, 904, 910, 1011, 1012, 1035, 1043, 3127, 3129], "ζ = 3/4*": [-2, 45, 58, 72, 95, 97, 108, 112, 123, 141, 145, 158, 167, 177, 185, 187, 193, 207, 208, 213, 236, 257, 258, 282, 328, 339, 349, 358, 371, 374, 376, 380, 389, 392, 464, 470, 482, 506, 522, 577, 717, 738, 738, 769, 797, 813, 904, 943, 1014, 1019, 1033, 1038, 3132, 3163], "ζ = 3/2": [28, 54, 76, 85, 87, 99, 111, 117, 141, 152, 160, 165, 168, 178, 183, 189, 189, 199, 218, 222, 225, 245, 280, 283, 327, 338, 339, 362, 369, 374, 374, 375, 380, 405, 456, 465, 474, 505, 536, 561, 714, 740, 771, 774, 793, 818, 906, 918, 1022, 1024, 1026, 1038, 3136, 3141]}, "(ζ, ζ, 0)": {"ζ = 0": [-8, 0, 0, 0, 44, 103, 115, 118, 119, 126, 127, 162, 163, 172, 173, 182, 195, 200, 214, 230, 236, 255, 271, 278, 328, 329, 362, 365, 365, 370, 373, 381, 383, 403, 472, 473, 487, 507, 520, 583, 725, 725, 729, 780, 803, 819, 904, 910, 1011, 1012, 1036, 1043, 3127, 3129], "ζ = 1/3*": [29, 34, 69, 89, 92, 110, 117, 130, 140, 148, 150, 164, 168, 181, 189, 197, 198, 204, 209, 215, 222, 225, 285, 289, 329, 343, 352, 354, 356, 369, 376, 379, 392, 403, 461, 468, 471, 503, 547, 550, 727, 729, 775, 782, 795, 809, 902, 912, 1023, 1027, 1030, 1032, 3133, 3134], "ζ = 1/2": [28, 54, 77, 85, 87, 99, 111, 117, 141, 152, 161, 165, 169, 178, 184, 189, 189, 199, 218, 222, 225, 245, 280, 283, 327, 338, 339, 363, 370, 374, 375, 375, 380, 405, 457, 463, 474, 506, 535, 562, 714, 739, 771, 774, 793, 818, 906, 918, 1022, 1023, 1026, 1039, 3136, 3141]}, "(0, 0, ζ)": {"ζ = 0": [-8, -5, 0, 0, 0, 103, 118, 119, 124, 127, 127, 162, 163, 172, 173, 182, 193, 196, 214, 215, 236, 260, 273, 279, 328, 329, 365, 365, 370, 370, 373, 381, 381, 403, 472, 473, 487, 506, 508, 586, 725, 725, 729, 729, 803, 804, 910, 970, 1011, 1015, 1035, 1036, 3129, 3224], "ζ = 3/4*": [9, 11, 31, 32, 72, 102, 104, 104, 126, 136, 136, 161, 162, 167, 168, 193, 196, 199, 216, 217, 236, 248, 272, 278, 328, 329, 359, 359, 371, 371, 376, 385, 385, 404, 471, 472, 483, 506, 508, 586, 723, 724, 731, 731, 804, 807, 909, 973, 1010, 1013, 1035, 1036, 3134, 3213], "ζ = 3/2": [15, 16, 49, 49, 92, 92, 103, 105, 131, 140, 141, 160, 161, 162, 163, 199, 201, 209, 218, 219, 226, 236, 272, 277, 328, 329, 354, 355, 371, 371, 378, 388, 388, 404, 471, 472, 482, 506, 508, 586, 722, 723, 732, 732, 806, 809, 910, 976, 1010, 1012, 1035, 1036, 3140, 3200]}}, "density_of_states": {"bin_width_cm-1": 200, "percent_of_modes": [32, 30, 12, 9, 6, 7, 0, 0, 0, 0, 0, 0, 0, 0, 0, 4, 0], "percent_imaginary": 0.1}, "mean_frequency_cm-1": null, "zero_point_energy_meV_per_atom": null, "vibrational_entropy_J_per_K_mol_atoms": null, "isochoric_heat_capacity_J_per_K_mol_atoms": null}, "ground_state": {"method": "r²SCAN+U", "program": "our DFT code", "energy_above_hull_meV_per_atom": 0, "magnetic_order": "antiferromagnetic"}, "notes_on_the_results": {"notes": ["The force constants are from frozen waves at 8 distinct wavevectors, on a superlattice that is at least 11 Å across. One more wave was calculated, where the interpolation was imaginary.", "It isn't settled whether any mode is imaginary. The lowest calculated mode is 8i cm⁻¹ at Γ. That mode's stiffness is within the calculation's noise of zero. It has 58% of its kinetic energy on Ba and 31% on O, and moves the atoms mostly perpendicular to c. O moves furthest.", "The sums over the modes don't count as values, since they need every mode to be real, which is in doubt. With every imaginary mode taken as a real one of the same size, the sums over the zone give a mean frequency of 505 cm⁻¹, a zero-point energy of 93.8 meV per atom, and at 298 K an entropy of 20.1 and a heat capacity of 17.3 J/(K·mol of atoms). The lowest gap in the spectrum runs from 289 to 327 cm⁻¹.", "The forces are those of its calculated antiferromagnetic order at 0 K.", "Its d or f orbitals are ordered, and how its modes split depends on which of their states the search found.", "The dispersion's lines are in the reciprocal axes of the conventional cell, and run from Γ up to the wave that doubles the primitive cell. A point with * is interpolated, which is least sure for the lowest branches, and can make a real mode imaginary. At ζ = 0 the longitudinal modes have their shift for that direction. The moments make some equivalent directions unlike. Each line is only one of those, and its indices don't say which. Here the interpolation may well make the lowest modes too soft."]}, "run_times": {"this_property": ["Our DFT code, r²SCAN+U single point, 542 runs (spin-polarised): from 30 s (36 atoms, 48 k-points) to 9.7 min (216 atoms, 9 k-points) on 16 vCPUs (AMD EPYC), summing to 19 h.", "Our DFT code, PBEsol+U single point, 3 runs (36 atoms, spin-polarised): from 23 s (24 k-points) to 85 s (96 k-points) on 16 vCPUs (AMD EPYC), summing to 2.4 min.", "Our DFT code, PBEsol+U search for the lowest filling of the orbitals (36 atoms, 8 k-points, spin-polarised, light settings): 11 min on 4 vCPUs (AMD EPYC).", "Our DFT code, PBEsol+U relaxation (36 atoms, 24 k-points, spin-polarised, 12 steps): 2.5 min on 16 vCPUs (AMD EPYC).", "Our DFT code, PBEsol+U single point with band energies, 2 runs (36 atoms, 96 k-points, spin-polarised): 72 s (bands at 47 k-points) and 79 s (bands at 65 k-points) on 16 vCPUs (AMD EPYC).", "Our DFT code, PBEsol+U DFPT permittivity and Born charges with their ground state (36 atoms, 36 k-points, 96-point k-mesh for the field's response in a reduced basis, spin-polarised): 16 min on 16 vCPUs (AMD EPYC).", "phonopy, phonon spectrum and thermal properties from given force constants (18 atoms): 11 s on 4 vCPUs (AMD EPYC).", "phonopy, phonon density of states from given force constants (18 atoms): 12 s on 4 vCPUs (Intel Xeon).", "phonopy, phonon dispersion from given force constants (18 atoms): 1 s on 4 vCPUs (Intel Xeon).", "Together these used 317 vCPU-hours."]}}